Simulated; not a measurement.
{"formula": "Mg2RhPd", "space_group": "Fm-3m", "property": "plasma frequency and Fermi velocity", "method": {"name": "r²SCAN", "program": "The DFT code and BoltzTraP2 26.3.1", "known_error": "In our tests on 28 metals, its plasma frequencies missed the measured ones by 13% in the median and were mostly too high, most of all in the magnets Fe and FeSn, at 1.7 and 2.6 times the measured."}, "notes": ["BoltzTraP2 interpolated the bands from 286 irreducible k-points. The sums over the Fermi surface are at 300 K, without spin–orbit coupling. The plasma frequency is Drude's, unscreened. All electrons are taken to have one mean free path λ, which isn't calculated. Correlations that make electrons heavier are left out."], "values": {"plasma_frequency_eV": 5.7, "rms_fermi_velocity_1e5_m_per_s": 8.95, "resistivity_times_mean_free_path_1e-16_ohm_m2": 14.3}, "structure": {"cell": {"a": 6.226}, "sites": [["Mg", "8c", 0.25, 0.25, 0.25], ["Rh", "4a", 0, 0, 0], ["Pd", "4b", 0.5, 0.5, 0.5]], "relaxed_in": "r²SCAN", "starting_structure": "a calculated one from the Open Quantum Materials Database"}, "ground_state": {"method": "r²SCAN", "program": "dft", "energy_above_hull_meV_per_atom": 0, "magnetic_order": "none"}, "notes_on_the_results": {"notes": ["On their own k-mesh, these sums have 0.23 states per eV and atom at the Fermi level."]}, "run_times": {"this_property": ["r²SCAN single point with band energies, 2 runs (4 atoms, 9×9×9 k-mesh): 7 s (bands at 56 k-points) and 8 s (bands at 120 k-points) on 4 vCPUs.", "BoltzTraP2, band interpolation and Boltzmann transport, 3 runs (4 atoms, 4 bands): from 10 s (120 irreducible k-points) to 13 s (286 irreducible k-points) on 4 vCPUs (AMD EPYC), summing to 34 s.", "r²SCAN single point with band energies, 3 runs (4 atoms, 9×9×9 k-mesh): from 7 s (bands at 286 k-points) to 9 s (bands at 320 k-points) on 4 vCPUs (AMD EPYC), summing to 25 s.", "Together these used 4.9 vCPU-minutes."]}}